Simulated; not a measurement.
{"formula": "CuAu4Zn2Al", "space_group": "R-3m", "property": "electric field gradients and quadrupole couplings", "method": {"name": "r²SCAN", "program": "dft", "known_error": "In our tests on 74 crystals, 83 quadrupole couplings of various elements lay typically 10% from the measured ones, and within 25% four times in five, though small ones can be far off."}, "notes": ["Spin–orbit coupling is left out, which can move the gradients at and beside Au. In our tests it moved some heavy elements' by next to nothing, and Bi's in Bi₂Se₃ by over half."], "caution": "Some of these results are doubtful; see the notes after them.", "values": {"sites": null}, "structure": {"cell": {"a": 4.43, "c": 21.767}, "sites": [["Cu", "3a", 0, 0, 0], ["Au", "6c", 0, 0, 0.1268], ["Au", "6c", 0, 0, 0.3771], ["Zn", "6c", 0, 0, 0.2543], ["Al", "3b", 0, 0, 0.5]], "relaxed_in": "r²SCAN", "starting_structure": "a calculated one from the Alexandria database"}, "ground_state": {"method": "r²SCAN", "program": "dft", "energy_above_hull_meV_per_atom": 23, "magnetic_order": "none"}, "notes_on_the_results": {"notes": ["The gradients are for atoms at rest. Vzz is the tensor's principal value of largest size, in 10²¹ V/m², and η its asymmetry. C_Q is the size of eQVzz/h, for ¹⁹⁷Au, which has spin 3/2 and Q = +547 mb (Stone, IAEA, INDC(NDS)-0833, 2021). A site's number counts its element's sites in the structure's order. None is given as a value, since a gradient at Au didn't settle.", "The gradient at Au1 didn't settle, since its Vzz of about −2.19 changes by 0.58 on a coarser mesh of k-points.", "At Au2, Vzz = +2.52 along c (along its bonds to Al and Zn) and η = 0, so ¹⁹⁷Au has C_Q = 33.3 MHz and its NQR line at 16.7 MHz. A coarser mesh of k-points changes it by 8%.", "By Löwdin's projections, Au2's d orbitals hold 9.75 electrons, and dxy + dx²−y² − (dxz + dyz)/2 − dz² is +0.03, with z along the axis of Vzz. These counts move charge from anions to cations, so they compare only between sites with like neighbours, and to about 0.03 electron. A positive imbalance makes Vzz more positive, but uneven p orbitals, which aren't counted, often outweigh it.", "Vzz at other sites: Cu −0.14, Zn +0.44, Al −0.13. Vzz at Cu is unsure, since it changes much with the k-points.", "At another element's site that isn't called unsure, a coarser mesh of k-points may change the gradient by up to a quarter, or by 0.04 × 10²¹ V/m² where it is small."]}, "run_times": {"this_property": ["r²SCAN single point with electric field gradients (8 atoms, 4,000 k-points, 800 eV cutoff): 30 s on 16 vCPUs (AMD EPYC).", "r²SCAN single point with electric field gradients (8 atoms, 1,372 k-points, 800 eV cutoff): 72 s on 4 vCPUs (AMD EPYC).", "r²SCAN single point (8 atoms, 864 k-points): 21 s on 4 vCPUs (AMD EPYC).", "Together these used 14 vCPU-minutes."]}}